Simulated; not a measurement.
{"series": "F_ad in monolayer WS₂", "what_changes": "the biaxial strain", "about": "These values are gathered from the members' own records, and the series may have further members that aren't given here. A pair of members is compared in the methods that have both. The methods disagree on it if two put it in opposite orders, each by more than any stated margin, and it's otherwise too close to tell if one is within that margin. Signs are counted likewise. A percentage is null where the mean size is within the margin. Agreement between methods doesn't show that they're right.", "quantities": [{"quantity": "the neutral defect's formation energy, with every element from its own phase, in eV", "methods_and_checks": ["Plane-wave DFT, of single defects or pairs in free-standing monolayers, in cells of 72 to 252 sites at Γ, with no spin–orbit coupling. Each charge's lowest shape and spin was searched for, and charged cells are corrected to a lone defect. HSE06, r²SCAN+rVV10 and rev-vdW-DF2 are relaxed on their own lattices. The screened hybrid, whose exact exchange follows the sheet's screening, is a single point on HSE06's structure. X_Y is X on a site of Y, v a vacancy, ad an adatom and i an interstitial. The levels missed their lab check, by about 15% of the gap against 12 that were measured on substrates, and ordered those no better than chance. HSE06's type of doping was right in 24 of 26 cases. No formation energy was checked against a measurement."], "members": [{"member": "-2%", "HSE06": -0.16, "r²SCAN+rVV10": -0.44, "rev-vdW-DF2": -0.47}, {"member": "0%", "HSE06": -0.18, "r²SCAN+rVV10": -0.46, "rev-vdW-DF2": -0.49}, {"member": "+2%", "HSE06": -0.21, "r²SCAN+rVV10": -0.48, "rev-vdW-DF2": -0.51}, {"member": "+4%", "HSE06": -0.24, "r²SCAN+rVV10": -0.51, "rev-vdW-DF2": -0.54}], "agreement": {"margin": 0.1, "all methods": {"on_each_member's_sign": {"agree": 4, "disagree": 0}, "on_each_pair's_order": {"agree": 0, "disagree": 0, "too_close_to_tell": 6}}, "r²SCAN+rVV10 against HSE06": {"on_each_member's_sign": {"agree": 4, "disagree": 0}, "on_each_pair's_order": {"agree": 0, "disagree": 0, "too_close_to_tell": 6}, "mean_difference": -0.275, "mean_absolute_difference_as_percent_of_the_mean_size": 139.2, "mean_absolute_difference_in_changes_between_members_as_percent_of_their_mean_size": null}, "rev-vdW-DF2 against HSE06": {"on_each_member's_sign": {"agree": 4, "disagree": 0}, "on_each_pair's_order": {"agree": 0, "disagree": 0, "too_close_to_tell": 6}, "mean_difference": -0.305, "mean_absolute_difference_as_percent_of_the_mean_size": 154.4, "mean_absolute_difference_in_changes_between_members_as_percent_of_their_mean_size": null}}}, {"quantity": "the (+1/0) level, in eV above the middle of each method's own gap", "methods_and_checks": ["Plane-wave DFT, of single defects or pairs in free-standing monolayers, in cells of 72 to 252 sites at Γ, with no spin–orbit coupling. Each charge's lowest shape and spin was searched for, and charged cells are corrected to a lone defect. HSE06, r²SCAN+rVV10 and rev-vdW-DF2 are relaxed on their own lattices. The screened hybrid, whose exact exchange follows the sheet's screening, is a single point on HSE06's structure. X_Y is X on a site of Y, v a vacancy, ad an adatom and i an interstitial. The levels missed their lab check, by about 15% of the gap against 12 that were measured on substrates, and ordered those no better than chance. HSE06's type of doping was right in 24 of 26 cases. No formation energy was checked against a measurement."], "members": [{"member": "-2%", "note": "HSE06's gap is 2.55 eV.", "HSE06": -0.76, "screened hybrid": -0.81, "r²SCAN+rVV10": -0.8, "rev-vdW-DF2": -0.83}, {"member": "0%", "note": "HSE06's gap is 2.36 eV.", "HSE06": -0.53, "screened hybrid": -0.6, "r²SCAN+rVV10": -0.6, "rev-vdW-DF2": -0.69}, {"member": "+2%", "note": "HSE06's gap is 1.87 eV.", "HSE06": -0.31, "screened hybrid": -0.4, "r²SCAN+rVV10": -0.43, "rev-vdW-DF2": -0.5}, {"member": "+4%", "note": "HSE06's gap is 1.38 eV.", "HSE06": -0.13, "screened hybrid": -0.23, "r²SCAN+rVV10": -0.26, "rev-vdW-DF2": -0.34}], "agreement": {"margin": 0.1, "all methods": {"on_each_member's_sign": {"agree": 4, "disagree": 0}, "on_each_pair's_order": {"agree": 6, "disagree": 0}}, "screened hybrid against HSE06": {"on_each_member's_sign": {"agree": 4, "disagree": 0}, "on_each_pair's_order": {"agree": 6, "disagree": 0}, "mean_difference": -0.0775, "mean_absolute_difference_as_percent_of_the_mean_size": 17.9, "mean_absolute_difference_in_changes_between_members_as_percent_of_their_mean_size": 8.1}, "r²SCAN+rVV10 against HSE06": {"on_each_member's_sign": {"agree": 4, "disagree": 0}, "on_each_pair's_order": {"agree": 6, "disagree": 0}, "mean_difference": -0.09, "mean_absolute_difference_as_percent_of_the_mean_size": 20.8, "mean_absolute_difference_in_changes_between_members_as_percent_of_their_mean_size": 15.2}, "rev-vdW-DF2 against HSE06": {"on_each_member's_sign": {"agree": 4, "disagree": 0}, "on_each_pair's_order": {"agree": 6, "disagree": 0}, "mean_difference": -0.157, "mean_absolute_difference_as_percent_of_the_mean_size": 36.4, "mean_absolute_difference_in_changes_between_members_as_percent_of_their_mean_size": 21.3}}}, {"quantity": "the (0/-1) level, in eV above the middle of each method's own gap", "methods_and_checks": ["Plane-wave DFT, of single defects or pairs in free-standing monolayers, in cells of 72 to 252 sites at Γ, with no spin–orbit coupling. Each charge's lowest shape and spin was searched for, and charged cells are corrected to a lone defect. HSE06, r²SCAN+rVV10 and rev-vdW-DF2 are relaxed on their own lattices. The screened hybrid, whose exact exchange follows the sheet's screening, is a single point on HSE06's structure. X_Y is X on a site of Y, v a vacancy, ad an adatom and i an interstitial. The levels missed their lab check, by about 15% of the gap against 12 that were measured on substrates, and ordered those no better than chance. HSE06's type of doping was right in 24 of 26 cases. No formation energy was checked against a measurement."], "members": [{"member": "-2%", "note": "HSE06's gap is 2.55 eV.", "HSE06": -0.07, "screened hybrid": -0.08, "r²SCAN+rVV10": -0.08, "rev-vdW-DF2": -0.16}, {"member": "0%", "note": "HSE06's gap is 2.36 eV.", "HSE06": 0.1, "screened hybrid": 0.09, "r²SCAN+rVV10": 0.07, "rev-vdW-DF2": -0.07}, {"member": "+2%", "note": "HSE06's gap is 1.87 eV.", "HSE06": 0.25, "screened hybrid": 0.22, "r²SCAN+rVV10": 0.17, "rev-vdW-DF2": 0.07}, {"member": "+4%", "note": "HSE06's gap is 1.38 eV.", "HSE06": 0.35, "screened hybrid": 0.31, "r²SCAN+rVV10": 0.26, "rev-vdW-DF2": 0.15}], "agreement": {"margin": 0.1, "all methods": {"on_each_member's_sign": {"agree": 1, "disagree": 0, "too_close_to_tell": 3}, "on_each_pair's_order": {"agree": 3, "disagree": 0, "too_close_to_tell": 3}}, "screened hybrid against HSE06": {"on_each_member's_sign": {"agree": 2, "disagree": 0, "too_close_to_tell": 2}, "on_each_pair's_order": {"agree": 5, "disagree": 0, "too_close_to_tell": 1}, "mean_difference": -0.0225, "mean_absolute_difference_as_percent_of_the_mean_size": 11.7, "mean_absolute_difference_in_changes_between_members_as_percent_of_their_mean_size": 7.8}, "r²SCAN+rVV10 against HSE06": {"on_each_member's_sign": {"agree": 2, "disagree": 0, "too_close_to_tell": 2}, "on_each_pair's_order": {"agree": 4, "disagree": 0, "too_close_to_tell": 2}, "mean_difference": -0.0525, "mean_absolute_difference_as_percent_of_the_mean_size": 27.3, "mean_absolute_difference_in_changes_between_members_as_percent_of_their_mean_size": 20.6}, "rev-vdW-DF2 against HSE06": {"on_each_member's_sign": {"agree": 1, "disagree": 0, "too_close_to_tell": 3}, "on_each_pair's_order": {"agree": 4, "disagree": 0, "too_close_to_tell": 2}, "mean_difference": -0.16, "mean_absolute_difference_as_percent_of_the_mean_size": 83.1, "mean_absolute_difference_in_changes_between_members_as_percent_of_their_mean_size": 24.1}}}]}